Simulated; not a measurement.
{"material": "amorphous Al₂SiO₅", "defect": "H in place of O", "method": "These results are calculated by density functional theory, in the hybrid HSE06 unless a key names another functional. The film is modelled by 6 periodic cells, with no surface, which were chosen from 8 for a low energy, a wide gap and few dangling bonds. First the learned potential PET-MAD-S 1.6 quenched them from the melt at about 70 K/ps, with springs to keep hot anions from pairing. r²SCAN then aged each by keeping whichever of over 100 local disturbances lowered it, and r²SCAN+rVV10 relaxed it to zero stress. Plain r²SCAN then relaxed its atoms once more. Each site is a random O atom of a cell. The film only relaxes about the defect, and isn't melted or annealed with it, so an impurity that was there during growth may be bonded otherwise. Our plane-wave PAW DFT code relaxed each charge at fixed volume and spin, first in r²SCAN (500 eV) from distorted starts and from the neighbouring charges' structures, and then in HSE06 (450 eV) from the best of those, at the k-point (¼, ¼, ¼), with Γ too for the band edges. Spin–orbit coupling and zero-point motion are left out. Charged cells have Kumagai and Oba's correction, and vertical levels that of Gake et al., both in our own code, with the film's dielectric constants from perturbation theory in r²SCAN, at Γ in one to three of its cells.", "known_error": "In our tests, mostly on vacancies, H and main-group guests in oxides and nitrides, a site's thermodynamic level in HSE06 moved by 0.05 eV in VASP at the same structures (root mean square), by 0.2 in a cell four times as large, and by 0.2 with 60% more starts, which moved a mean of six sites by 0.1. Most hardly moved, and a few by 1 eV or more. Those starts moved HSE06's vertical levels by 0.4 eV, and formation energies in both HSE06 and r²SCAN by 0.2, apart from two sites in Si₃N₄. Where we compared them, HSE06's gaps of such cells lay from about 1.5 eV under measured ones (SiO₂ and AlN) to about 1 over (Nb₂O₅), so whether a level near an edge is in a real film's gap isn't settled.", "check_against_measurements": "In HSE06, eleven vertical levels in amorphous oxides were 0.9 eV from measured absorption, photoemission and detrapping energies (root mean square), which misses our bar of 0.6, though an absorption also has the attraction that these leave out. The error in a change was 1.2 eV, against 2.1 for predicting none. HSE06's thermodynamic levels in two silicate glasses failed against redox potentials in melts: under 80% of pairs were in order, and changes were worse than predicting none. A melt compensates each charge and these cells don't, and the errors follow the defect's charge, by about 1 eV for each unit.", "warnings": ["Some of these results are doubtful; see the notes after them."], "definitions": "A level is the Fermi level at which two relaxed charges are equal in energy, whatever barrier lies between them. A vertical level keeps the atoms of its first charge, and has no attraction between electron and hole. Each method's edges are its own highest filled and lowest empty levels of the same cell with nothing added. They can be tail states, and they and the film's own traps can lie on the miscoordinated atoms that a fast quench leaves. U is the level at which a charge gains an electron less that at which it loses one. It is given only at sites where every carrier is on or beside the defect, so its mean needn't be the difference of the mean levels. A carrier counts as spread if under about half of it lies in a sphere of 15 atoms' volume. So small a cell can't hold a shallow, hydrogen-like state. A state with no unpaired electron is spin-restricted. Each method has its own state of each charge, which is the lowest that it found, except that one with a spread carrier has to be 0.7 eV lower to count, and one with a carrier trapped elsewhere 0.5 eV. Charges that weren't tried can be lower, as the film itself can trap further carriers. A bond is any contact within 0.45 Å of the covalent radii's sum that no third atom bridges at over 80°. Formation energies have the Fermi level at the method's own valence edge, and exchange atoms with H₂ molecules and O₂ molecules. They leave out what the glass itself gained, where undoing the defect shows a gain. An atom's spin or share is that in its Voronoi cell.", "charges_tried": ["+1", "0", "−1"], "site": "2 of 6", "place_angstrom": [2.08, 0.93, 2.95], "bonds_of_the_O_that_was_there_in_r2scan": "Si at 1.72, Al at 1.82, Al at 1.91 Å", "the_host_cells_atoms_by_number_of_bonds_in_r2scan": {"Al": {"4": 16, "5": 11, "6": 1}, "O": {"2": 30, "3": 38, "4": 2}, "Si": {"4": 13, "5": 1}}, "structure_before_relaxing_made_from_the_r2scan_host": {"lattice_angstrom": [[11.079, -0.088, 0.298], [-0.092, 10.997, 0.283], [0.301, 0.283, 11.0]], "positions_angstrom": {"Al1": [8.32, 9.48, 2.45], "Al2": [10.05, 2.22, 4.57], "Al3": [3.9, 4.94, 5.6], "Al4": [10.62, 6.99, 7.63], "Al5": [1.14, 9.15, 8.44], "Al6": [11.02, 3.93, 8.86], "Al7": [6.73, 7.76, 1.26], "Al8": [3.5, 9.99, 9.4], "Al9": [7.45, 3.25, 11.13], "Al10": [9.58, 10.1, 8.43], "Al11": [2.56, 9.08, 6.22], "Al12": [9.04, 7.84, 9.87], "Al13": [9.25, 2.22, 7.67], "Al14": [9.83, 6.77, 1.88], "Al15": [8.51, 3.86, 2.86], "Al16": [9.54, 1.32, 1.43], "Al17": [9.08, 5.54, 4.96], "Al18": [2.67, 10.23, 3.21], "Al19": [0.98, 4.23, 3.86], "Al20": [1.66, 1.98, 1.41], "Al21": [7.14, 1.62, 5.82], "Al22": [6.53, 9.28, 9.59], "Al23": [8.64, 0.31, 10.36], "Al24": [6.57, 4.61, 5.22], "Al25": [4.54, 7.04, 9.1], "Al26": [0.09, 7.11, 4.33], "Al27": [6.05, 2.32, 2.96], "Al28": [8.04, 5.15, 8.1], "O29": [1.95, 9.27, 10.18], "O30": [0.46, 5.68, 8.0], "O31": [9.19, 2.15, 3.0], "O32": [6.58, 2.79, 4.61], "O33": [3.12, 4.11, 4.31], "O34": [7.68, 5.02, 3.88], "O35": [10.85, 0.31, 4.79], "O36": [7.87, 5.13, 6.3], "O37": [8.77, 2.04, 11.02], "O38": [8.8, 9.84, 4.04], "O39": [9.01, 0.75, 8.56], "O40": [4.33, 9.93, 3.52], "O41": [2.69, 5.3, 6.7], "O42": [7.09, 3.27, 1.89], "O43": [9.29, 3.86, 8.23], "O44": [2.78, 7.23, 0.8], "O45": [4.39, 2.6, 2.6], "O46": [6.68, 2.18, 7.42], "O47": [2.12, 1.47, 8.75], "O48": [9.19, 9.67, 6.52], "O49": [10.76, 4.17, 10.54], "O50": [5.41, 6.93, 7.6], "O51": [6.47, 0.67, 2.85], "O52": [2.1, 10.29, 4.94], "O53": [2.97, 2.56, 10.99], "O54": [4.42, 0.45, 9.49], "O55": [5.19, 3.97, 6.36], "O56": [4.92, 6.14, 10.51], "O57": [1.19, 8.13, 6.9], "O58": [0.13, 1.49, 0.96], "O59": [1.9, 1.23, 6.1], "O60": [2.02, 9.55, 1.78], "O61": [4.74, 0.02, 0.97], "O62": [0.26, 10.78, 8.01], "O63": [2.81, 6.72, 8.91], "O64": [0.75, 2.51, 4.41], "O65": [9.88, 6.75, 10.98], "O66": [11.14, 8.75, 4.73], "O67": [10.19, 6.49, 6.04], "O68": [4.82, 8.81, 9.49], "O69": [8.16, 4.76, 10.61], "O70": [8.91, 10.67, 1.36], "O71": [9.78, 6.63, 3.64], "O72": [10.52, 8.4, 8.78], "O73": [4.28, 3.05, 8.61], "O74": [5.27, 7.12, 1.75], "O75": [6.09, 2.35, 10.58], "O76": [10.08, 4.07, 4.4], "O77": [3.99, 8.23, 5.79], "O78": [9.46, 4.86, 1.74], "O79": [6.57, 9.38, 2.09], "O80": [3.86, 5.07, 1.9], "O81": [1.8, 3.55, 2.3], "O82": [0.22, 7.73, 1.23], "O83": [6.73, 8.28, 5.76], "O84": [7.4, 9.39, 8.09], "O85": [1.94, 4.03, 8.9], "O86": [8.38, 7.82, 1.85], "O87": [5.28, 6.05, 5.12], "O88": [7.28, 7.98, 10.51], "O89": [6.83, 10.92, 5.97], "O90": [6.76, 10.86, 10.44], "O91": [8.91, 6.65, 8.48], "O92": [9.09, 9.67, 10.1], "O93": [6.51, 4.49, 8.61], "O94": [1.26, 5.91, 4.01], "O95": [2.74, 9.84, 7.84], "O96": [8.93, 1.95, 5.95], "O97": [11.11, 2.34, 7.89], "Si98": [5.34, 7.43, 6.08], "Si99": [1.15, 1.21, 7.51], "Si100": [1.43, 0.9, 4.54], "Si101": [9.64, 5.13, 11.1], "Si102": [5.55, 0.85, 10.54], "Si103": [7.43, 9.55, 6.48], "Si104": [10.03, 9.82, 5.03], "Si105": [1.62, 8.35, 0.8], "Si106": [2.1, 5.53, 8.14], "Si107": [5.66, 3.39, 7.85], "Si108": [2.92, 2.74, 9.41], "Si109": [3.39, 3.83, 2.73], "Si110": [5.46, 10.49, 2.56], "Si111": [4.12, 6.33, 0.95], "H112": [2.08, 0.93, 2.95]}}, "gap_in_hse06_ev": 5.74, "gap_in_r2scan_ev": 4.62, "levels": [{"charges": "+1/0", "above_valence_edge_in_hse06_ev": 4.73, "below_conduction_edge_in_hse06_ev": 1.01, "above_valence_edge_in_r2scan_ev": 3.82, "notes_on_hse06": ["Here a carrier lies mainly on the film's atoms beyond the defect's first neighbours at charge 0, in a trap that the film has anyway or that the defect made."]}, {"charges": "0/−1", "above_valence_edge_in_hse06_ev": 4.09, "below_conduction_edge_in_hse06_ev": 1.65, "above_valence_edge_in_r2scan_ev": 3.33, "notes_on_hse06": ["Here a carrier lies mainly on the film's atoms beyond the defect's first neighbours at charge 0 and −1, in a trap that the film has anyway or that the defect made."]}, {"charges": "+1/−1", "above_valence_edge_in_hse06_ev": 4.41, "below_conduction_edge_in_hse06_ev": 1.33, "above_valence_edge_in_r2scan_ev": 3.58, "notes_on_hse06": ["Here a carrier lies mainly on the film's atoms beyond the defect's first neighbours at charge −1, in a trap that the film has anyway or that the defect made."]}], "states_in_hse06": [{"charge": "+1", "unpaired_electrons": 0, "lowest_of_the_charges_tried_at_fermi_levels": "below 4.41 eV", "formation_energy_in_hse06_ev": 1.82, "formation_energy_in_r2scan_ev": 2.82, "correction_included_in_hse06_ev": 0.15, "bonds_of_the_added_H": "Si at 1.57, Al at 1.88 Å", "unpaired_electrons_tried_in_either_method": [0], "starts": {"HSE06": 1, "r²SCAN": 8}, "largest_force_ev_per_angstrom": 0.02, "relaxed_positions_of_atoms_that_moved_over_0.15_angstrom": {"Al3": [3.89, 4.98, 5.45], "Al18": [2.66, 10.13, 3.32], "Al20": [0.99, 3.04, 0.62], "O41": [2.69, 5.52, 6.48], "O45": [4.25, 2.51, 2.57], "O46": [6.78, 2.28, 7.34], "O49": [11.05, 4.18, 10.61], "O53": [2.76, 3.14, 10.73], "O58": [0.04, 1.7, 0.93], "O69": [8.32, 4.64, 10.59], "O74": [5.34, 6.98, 1.79], "O76": [10.23, 4.09, 4.54], "O80": [3.85, 4.96, 1.76], "O81": [1.64, 3.7, 2.18], "O85": [1.94, 4.05, 8.49], "Si106": [2.09, 5.65, 7.93], "Si108": [2.92, 2.87, 9.18], "Si109": [3.27, 3.77, 2.59], "H112": [2.11, 0.89, 3.23]}}, {"charge": "0", "unpaired_electrons": 1, "carriers": "some trapped elsewhere in the film", "formation_energy_in_hse06_ev": 6.56, "formation_energy_in_r2scan_ev": 6.64, "bonds_of_the_added_H": "Al at 1.69, Al at 1.72 Å", "atoms_with_most_spin": [{"atom": "Si100", "spin": 0.53, "from_the_added_atom_angstrom": 2.8, "bonds": "O at 1.63, O at 1.76, O at 1.77, O at 1.79 Å"}, {"atom": "H112", "spin": 0.12}, {"atom": "O52", "spin": 0.11, "from_the_added_atom_angstrom": 2.9, "bonds": "Si at 1.79, Al at 1.84, Al at 1.85 Å"}], "other_minima": [{"uncorrected_energy_over_this_in_hse06_ev": 0.29, "unpaired_electrons": 1}, {"uncorrected_energy_over_this_in_hse06_ev": 0.66, "unpaired_electrons": 1, "carriers": "on or beside the defect"}], "unpaired_electrons_tried_in_either_method": [1], "starts": {"HSE06": 4, "r²SCAN": 16}, "largest_force_ev_per_angstrom": 0.024, "relaxed_positions_of_atoms_that_moved_over_0.15_angstrom": {"Al20": [1.69, 2.01, 1.21], "O44": [2.91, 7.35, 0.83], "O53": [3.02, 2.8, 10.91], "O59": [1.86, 1.18, 6.31], "O60": [1.88, 9.51, 1.87], "O62": [0.23, 10.76, 8.16], "O64": [0.72, 2.57, 4.61], "O74": [5.37, 6.9, 1.78], "O80": [3.67, 5.03, 1.81], "O81": [1.79, 3.39, 2.37], "O82": [0.27, 7.6, 1.18], "Si99": [1.08, 1.2, 7.69], "Si100": [1.44, 0.96, 4.75], "H112": [2.52, 0.88, 2.14]}}, {"charge": "−1", "unpaired_electrons": 0, "carriers": "some trapped elsewhere in the film", "lowest_of_the_charges_tried_at_fermi_levels": "above 4.41 eV", "formation_energy_in_hse06_ev": 10.64, "formation_energy_in_r2scan_ev": 9.98, "correction_included_in_hse06_ev": 0.39, "bonds_of_the_added_H": "Al at 1.60, Al at 1.83 Å", "trapped_pairs": [{"what": "a pair of electrons", "mainly_on": [{"atom": "Si100", "share": 0.39, "from_the_added_atom_angstrom": 3.2, "bonds": "O at 1.67, O at 1.84, O at 1.85, O at 1.86 Å"}, {"atom": "O52", "share": 0.13, "from_the_added_atom_angstrom": 3.5, "bonds": "Al at 1.75, Si at 1.86, Al at 1.88 Å"}, {"atom": "Al18", "share": 0.12, "from_the_added_atom_angstrom": 1.8, "bonds": "O at 1.75, O at 1.75, H at 1.83, O at 1.88 Å"}, {"atom": "H112", "share": 0.11}]}], "unpaired_electrons_tried_in_either_method": [0, 2], "starts": {"HSE06": 1, "r²SCAN": 20}, "largest_force_ev_per_angstrom": 0.03, "relaxed_positions_of_atoms_that_moved_over_0.15_angstrom": {"Al18": [2.52, 10.55, 3.25], "Al20": [1.73, 1.98, 1.17], "O40": [4.2, 10.13, 3.51], "O41": [2.74, 5.47, 6.62], "O44": [2.95, 7.45, 0.88], "O52": [2.06, 10.17, 5.04], "O53": [2.96, 2.92, 10.85], "O60": [1.83, 9.56, 1.98], "O64": [0.7, 2.59, 4.61], "O74": [5.39, 6.86, 1.81], "O79": [6.48, 9.31, 2.2], "O80": [3.58, 5.09, 1.82], "O81": [1.79, 3.37, 2.36], "O85": [1.92, 4.07, 8.68], "Si108": [2.91, 2.85, 9.29], "H112": [2.73, 0.84, 1.67]}}], "notes_on_the_results": {"warnings": ["HSE06 often shares a hole between two O in silica, as at five of our six sites of Al there, where spin resonance finds it on one."]}}